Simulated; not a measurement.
{"material": "amorphous Hf₇₉Mg₁₆La₅ oxide", "nominal_atomic_percent": {"Hf": 28.06, "La": 1.78, "Mg": 5.68, "O": 64.48}, "how_its_cells_were_made": "The learned potential PET-MAD-S 1.6 cooled 6 melts of about 100 atoms (starting temperature 4200 to 4500 K) at 93 to 280 K/ps, with its pressure corrected to DFT's, to 45% of their starting temperature, and then to 300 K in a few ps. VASP, in r²SCAN+rVV10 without spin, then relaxed each glass's atoms and volume at 0 K. Springs kept the hot anions from pairing. So fast a quench leaves more disorder than a real glass has, and the composition may really crystallise or unmix.", "cell": "Number 1 of 6. One cell's values scatter about the glass's.", "atoms_in_the_cell": {"Hf": 28, "La": 2, "Mg": 6, "O": 65}, "structure": {"method": "A learned potential's quench, last relaxed in r²SCAN+rVV10 by our DFT code.", "cubic_cell_side_angstrom": 10.781, "positions_angstrom": {"Hf": [[3.71, 8.65, 9.32], [5.5, 8.83, 1.07], [7.84, 3.37, 7.26], [3.43, 3.83, 0.21], [0.45, 9.23, 8.73], [6.11, 0.53, 7.9], [6.03, 1.23, 0.3], [0.88, 4.68, 2.5], [3.74, 3.61, 3.91], [7.02, 2.11, 4.49], [1.58, 7.18, 0.6], [0.99, 2.22, 8.26], [8.71, 5.03, 4.46], [9.2, 2.31, 1.94], [4.7, 0.22, 3.61], [8.81, 7.09, 1.62], [4.29, 8.35, 6.27], [9.97, 0.87, 4.88], [9.64, 6.1, 7.61], [8.02, 8.42, 6.28], [2.87, 0.65, 10.76], [2.06, 5.74, 8.45], [0.34, 9.76, 1.96], [4.27, 3.1, 7.6], [7.58, 8.77, 9.44], [9.17, 0.92, 9.78], [2.24, 0.35, 5.85], [3.67, 7.25, 2.98]], "La": [[0.57, 7.99, 5.11], [6.27, 5.56, 9.58]], "Mg": [[5.55, 5.37, 5.68], [9.66, 4.53, 10.28], [0.79, 4.46, 5.79], [6.25, 5.29, 2.24], [1.64, 1.72, 2.94], [7.84, 9.99, 3.25]], "O": [[7.33, 9.73, 7.58], [7.97, 3.53, 3.11], [6.41, 0.05, 4.55], [10.02, 8.26, 7.31], [10.65, 2.25, 3.46], [4.23, 1.91, 0.87], [2.97, 1.49, 7.32], [3.13, 7.43, 4.9], [10.37, 3.75, 1.23], [6.24, 10.68, 1.89], [1.75, 3.93, 7.5], [0.56, 1.56, 6.24], [2.08, 5.32, 10.54], [1.86, 0.34, 1.61], [4.54, 10.29, 10.64], [1.59, 8.28, 2.55], [5.9, 1.93, 6.49], [8.58, 1.99, 5.8], [3.84, 4.51, 9.0], [4.26, 9.25, 2.73], [8.4, 4.7, 8.65], [1.81, 7.67, 9.27], [5.51, 7.12, 2.05], [1.85, 4.01, 4.27], [6.07, 7.56, 5.83], [2.27, 2.35, 9.88], [1.64, 9.42, 6.78], [5.32, 2.3, 3.42], [9.44, 8.85, 2.65], [5.21, 4.51, 0.71], [8.86, 6.72, 5.61], [9.35, 9.6, 9.55], [7.0, 10.71, 9.88], [7.09, 4.14, 5.38], [8.99, 9.74, 5.14], [6.03, 4.32, 7.64], [7.88, 1.65, 8.31], [10.67, 6.34, 1.43], [0.02, 5.79, 9.17], [8.46, 1.01, 3.39], [2.3, 10.13, 9.37], [3.74, 7.11, 7.8], [10.61, 5.44, 4.04], [8.08, 5.71, 0.37], [0.8, 10.5, 4.2], [3.07, 1.46, 4.22], [4.68, 9.72, 7.81], [4.1, 3.98, 5.83], [5.67, 7.99, 9.85], [7.82, 2.17, 0.38], [4.78, 5.34, 3.7], [10.18, 2.73, 9.36], [3.91, 10.09, 5.26], [7.86, 6.26, 3.12], [9.59, 4.36, 6.38], [9.93, 0.62, 0.95], [2.45, 5.93, 2.16], [5.19, 1.84, 9.16], [0.08, 0.43, 8.63], [0.43, 8.85, 0.2], [7.88, 7.21, 8.18], [7.57, 8.48, 0.73], [3.5, 7.95, 0.52], [2.45, 3.33, 1.99], [0.87, 6.24, 6.73]]}}, "density": {"method": "The volume that VASP's r²SCAN+rVV10 gave after the learned potential's quench.", "known_error": "It was 4% from the measured density (root mean square) in 45 oxide glasses and dense films.", "g_per_cm3": 8.56}, "thermal_conductivity": {"method": "Calculated by the harmonic theory of Allen and Feldman, in r²SCAN+rVV10 without spin, by our plane-wave PAW DFT code. That relaxed the cell's atoms again at its volume, to 0.003 eV/Å, and found its force constants by perturbation theory, at 500 eV and Γ. They were interpolated to 4×4×4 wavevectors, with the long-ranged forces of the Born charges. A mode's diffusivity sums its couplings to the others by the heat flux, and we gave that sum's delta function a Gaussian's standard deviation of 1.1 meV, which is four spacings of the lower half of the modes. The modes have Bose–Einstein statistics, and the structure is frozen at every temperature. Anharmonicity, the long free paths of sound waves, any electrons' heat and a film's interfaces are left out.", "known_error": "It usually reads low, and it failed its check on films. For about 55 bulk oxide glasses at room temperature, it gave a median 0.8 of the measured value, and 0.65 to 1.1 for eight in ten. About a quarter of those were measured as diffusivities, which we multiplied by our own heat capacities. For 19 oxide and nitride films the median was 0.8 too, but that range was 0.5 to 1.6, and it predicted the changes between one laboratory's films no better than assuming none. In–Zn and In–Ga–Zn oxides read 0.45 to 0.75, and no oxide of Hf or Zr could be checked. Other temperatures are nearly unchecked, and the cold values can be much lower still, as Si₃N₄'s was at 100 K.", "at_300_k_w_per_m_k": 0.805, "along_x_y_and_z_at_300_k_w_per_m_k": [0.815, 0.812, 0.788], "by_temperature_w_per_m_k": {"100 K": 0.394, "150 K": 0.547, "200 K": 0.662, "250 K": 0.746, "300 K": 0.805, "400 K": 0.878, "500 K": 0.919, "600 K": 0.943}}, "dielectric_response": {"method": "Perturbation theory in r²SCAN+rVV10 by our DFT code, on a shifted 2×2×2 mesh, with the ions' part from the harmonic modes at Γ. One soft mode can dominate that part in a cell.", "known_error": "These weren't themselves checked against measurements. In 356 oxide cells both constants were a median 2% above those of a method in VASP, whose static constant erred by about 25% against measured oxides. That one was 1.6 to 1.8 times too high for five of nine films with much La or Zr, and only 0.4 to 0.6 of the four highest measured constants, those of Nb₂O₅, SrTa₂O₆, LaLuO₃ and a bismuth borate.", "electronic_dielectric_constant": 4.17, "static_dielectric_constant": 20.4, "mean_born_charges_e": {"Hf": 4.9, "La": 4.21, "Mg": 2.23, "O": -2.45}}, "notes_on_the_results": {"remarks": ["1 of the 6 melts showed Bragg peaks at first, and ended amorphous only when cooled again, faster."]}, "run_times": ["r²SCAN+rVV10 relaxation, perturbation theory with a field and Allen–Feldman sums in our DFT code (101 atoms): 824 s on 16 vCPUs (AMD EPYC)."]}